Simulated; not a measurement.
{"formula": "Ca3Pd", "space_group": "Cmcm", "property": "electric field gradients and quadrupole couplings", "method": {"name": "r²SCAN", "program": "our DFT code", "known_error": "In our tests on 74 crystals, 83 quadrupole couplings of various elements lay typically 10% from the measured ones, and within 25% four times in five, though small ones can be far off."}, "notes": ["The gradients are for atoms at rest. Vzz is the tensor's principal value of largest size. A coupling is the size of eQVzz/h, for the isotope's tabulated quadrupole moment Q (Stone, IAEA, INDC(NDS)-0833, 2021). A site's number counts its element's sites in the structure's order.", "The gradient at Pd is what is left of large parts that cancel. In our repeats of gradients over 0.3 × 10²¹ V/m² that passed our other checks, our DFT code's and VASP's sizes differed by over a quarter at 3 of 36 sites of Pd and 12 of 55 of Pt."], "caution": "Some of these results are doubtful; see the notes after them.", "values": {"sites": {"Ca1": {"Vzz_1e21_V_per_m2": 2.17, "asymmetry": 0.18, "Vzz_axis": "along c", "isotope": "43Ca", "quadrupole_coupling_size_MHz": 2.14, "highest_NQR_line_MHz": 0.456}, "Ca2": {"Vzz_1e21_V_per_m2": 1.08, "asymmetry": 0.08, "Vzz_axis": "at 83° to its shortest bond (to Pd)", "isotope": "43Ca", "quadrupole_coupling_size_MHz": 1.07, "highest_NQR_line_MHz": 0.228}, "Pd": {"Vzz_1e21_V_per_m2": 4.04, "asymmetry": 0.41, "isotope": "105Pd", "quadrupole_coupling_size_MHz": 64.5, "highest_NQR_line_MHz": 18.7}}}, "structure": {"cell": {"a": 4.058, "b": 12.953, "c": 9.639}, "sites": [["Ca", "4c", 0, 0.0812, 0.25], ["Ca", "8f", 0, 0.3528, 0.0676], ["Pd", "4c", 0, 0.7459, 0.25]], "relaxed_in": "r²SCAN", "starting_structure": "a calculated one from the Alexandria database"}, "ground_state": {"method": "r²SCAN", "program": "our DFT code", "energy_above_hull_meV_per_atom": 7, "magnetic_order": "none"}, "notes_on_the_results": {"notes": ["At Pd, a coarser mesh of k-points may change the gradient by up to a quarter, or by 0.04 × 10²¹ V/m² where it is small.", "The remaining notes are on the crystal's structure and ground state.", "Another structure of this formula, one from the Materials Project in space group Pnma, lies 7 meV per atom below the crystal."]}, "run_times": {"this_property": ["Our DFT code, r²SCAN single point with electric field gradients, 2 runs (8 atoms): 10 s (800 k-points) and 16 s (1,600 k-points) on 16 vCPUs (AMD EPYC)."]}}